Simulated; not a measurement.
{"formula": "Hf3BN2", "space_group": "Immm", "property": "phonon spectrum", "method": {"name": "harmonic phonons by finite displacements in r²SCAN", "program": "The DFT code for the forces and phonopy 4.13 for the interpolation, with our own scripts for the force constants and sums", "known_error": "In our tests on crystals that r²SCAN makes metals without moments, the entropy at 298 K was typically 2% from the measured one and at worst 13% too low (13 crystals), the highest optical frequency at Γ, without any longitudinal shift, typically 4% and at worst 14% (14), and the zone's boundary wasn't tested."}, "notes": ["The force constants are from frozen waves at 12 distinct wavevectors, on a superlattice that is at least 11 Å across.", "The electrons are smeared by 0.15 eV, which weakens any anomaly that comes from the Fermi surface.", "The sums over the modes are given whether or not the crystal survives to each temperature, and leave out anharmonicity, thermal expansion and the electrons' part.", "The k-points can move a metal's low modes far: in our tests a denser mesh raised one by half in one metal, and made a large imaginary one real in another.", "An instability that the Fermi surface causes between the calculated wavevectors could be missed, as could a weak one to a uniform strain.", "The Debye temperature is that of a Debye spectrum with the same mean frequency, and can lie far from the usual one, which rests on the sound waves.", "The dispersion's lines are in the reciprocal axes of the conventional cell, and run from Γ up to the wave that doubles the primitive cell. A point with * is interpolated, which is least sure for the lowest branches, and can make a real mode imaginary.", "Wavevectors q are in the reciprocal axes of the conventional cell.", "The values leave out spin–orbit coupling."], "structure": {"cell": {"a": 3.274, "b": 4.604, "c": 9.823}, "sites": [["Hf", "2a", 0, 0, 0], ["Hf", "4i", 0, 0, 0.3318], ["B", "2d", 0.5, 0, 0.5], ["N", "4j", 0.5, 0, 0.1652]], "relaxed_in": "r²SCAN", "starting_structure": "a calculated one from the Alexandria database"}, "values": {"has_imaginary_modes": false, "highest_frequency_cm-1": 697, "optical_frequencies_at_gamma_cm-1": [121, 140, 160, 163, 183, 183, 424, 426, 456, 459, 481, 523, 595, 652, 676], "frequencies_at_zone_boundary_cm-1": {"q = (0, 0, 1)": [70, 104, 109, 110, 140, 149, 152, 158, 177, 421, 433, 439, 457, 475, 497, 569, 641, 646], "q = (0, 1/2, 1/2)": [94, 102, 102, 115, 133, 141, 154, 176, 224, 421, 455, 462, 476, 483, 496, 589, 669, 697], "q = (1/2, 1/2, 0)": [106, 121, 134, 153, 163, 164, 192, 193, 227, 460, 471, 484, 490, 509, 520, 637, 681, 694], "q = (1/2, 0, 1/2)": [110, 140, 142, 147, 147, 149, 177, 181, 189, 428, 444, 449, 464, 492, 505, 615, 627, 673]}, "dispersion_cm-1": {"(ζ, 0, 0)": {"ζ = 0": [0, 0, 0, 121, 140, 160, 163, 183, 183, 424, 426, 456, 459, 481, 523, 595, 652, 676], "ζ = 1/4*": [65, 76, 116, 151, 158, 163, 164, 168, 176, 436, 442, 456, 465, 487, 505, 626, 629, 651], "ζ = 1/2": [112, 138, 139, 144, 149, 154, 174, 181, 192, 445, 448, 448, 462, 487, 500, 615, 633, 670], "ζ = 3/4*": [111, 113, 118, 121, 141, 153, 169, 173, 175, 431, 435, 441, 452, 478, 485, 634, 640, 648], "ζ = 1": [70, 104, 109, 110, 140, 149, 152, 158, 177, 421, 433, 439, 457, 475, 497, 569, 641, 646]}, "(0, ζ, 0)": {"ζ = 0": [0, 0, 0, 121, 140, 160, 163, 183, 183, 424, 426, 456, 459, 481, 523, 595, 652, 676], "ζ = 1/4*": [62, 63, 96, 119, 130, 139, 155, 197, 202, 425, 444, 453, 474, 482, 509, 596, 673, 679], "ζ = 1/2": [94, 102, 112, 115, 115, 133, 164, 200, 201, 429, 457, 460, 472, 495, 495, 592, 676, 686], "ζ = 3/4*": [84, 91, 118, 120, 139, 141, 170, 174, 177, 437, 450, 456, 460, 471, 494, 577, 658, 660], "ζ = 1": [70, 104, 109, 110, 140, 149, 152, 158, 177, 421, 433, 439, 457, 475, 497, 569, 641, 646]}, "(0, 0, ζ)": {"ζ = 0": [0, 0, 0, 121, 140, 160, 163, 183, 183, 424, 426, 456, 459, 481, 523, 595, 652, 676], "ζ = 1/4*": [30, 31, 50, 120, 142, 152, 169, 170, 191, 424, 426, 456, 459, 479, 515, 594, 650, 673], "ζ = 1/2": [56, 59, 92, 115, 140, 146, 159, 173, 187, 423, 427, 447, 467, 473, 501, 588, 646, 663], "ζ = 3/4*": [68, 84, 110, 122, 125, 149, 154, 173, 176, 422, 433, 438, 464, 473, 496, 576, 642, 652], "ζ = 1": [70, 104, 109, 110, 140, 149, 152, 158, 177, 421, 433, 439, 457, 475, 497, 569, 641, 646]}}, "density_of_states": {"bin_width_cm-1": 40, "percent_of_modes": [0, 2, 11, 20, 15, 2, 0, 0, 0, 0, 5, 16, 12, 0, 1, 5, 10, 1]}, "mean_frequency_cm-1": 336, "mean_frequency_by_element_cm-1": {"Hf": 147, "B": 635, "N": 471}, "debye_temperature_of_the_mean_frequency_K": 645, "widest_gap_cm-1": 194, "branch_groups": [{"branches": 9, "range_cm-1": [0, 227], "kinetic_energy_percent": {"Hf": 99}}, {"branches": 6, "range_cm-1": [421, 523], "kinetic_energy_percent": {"N": 97}}, {"branches": 3, "range_cm-1": [569, 697], "kinetic_energy_percent": {"B": 95}}], "zero_point_energy_meV_per_atom": 62.6, "vibrational_free_energy_meV_per_atom": {"50 K": 62, "100 K": 60, "200 K": 50, "298 K": 31, "600 K": -62, "1000 K": -242}, "vibrational_entropy_J_per_K_mol_atoms": {"50 K": 1.5, "100 K": 6.0, "200 K": 14.6, "298 K": 21.6, "600 K": 36.7, "1000 K": 48.9}, "isochoric_heat_capacity_J_per_K_mol_atoms": {"50 K": 3.8, "100 K": 9.3, "200 K": 15.7, "298 K": 19.4, "600 K": 23.2, "1000 K": 24.3}, "isochoric_specific_heat_at_298_K_J_per_g_K": 0.203, "mean_on_site_force_constant_N_per_m": {"Hf": 251, "B": 260, "N": 185}, "rms_displacement_along_one_axis_at_298_K_Å": {"Hf": 0.051, "B": 0.058, "N": 0.061}, "rms_displacement_along_one_axis_at_0_K_Å": {"Hf": 0.027, "B": 0.051, "N": 0.051}, "rms_displacement_by_axis_at_298_K_Å": {"Hf": {"a": 0.052, "b": 0.051, "c": 0.051}, "B": {"a": 0.059, "b": 0.058, "c": 0.058}, "N": {"a": 0.062, "b": 0.06, "c": 0.06}}}, "ground_state": {"method": "r²SCAN", "program": "dft", "energy_above_hull_meV_per_atom": 10, "magnetic_order": "none"}, "notes_on_the_results": {"notes": ["The zone's boundary is listed only where a wave doubles the cell. The softest mode there has 99% of its kinetic energy on Hf, and moves the atoms mostly along a. Hf moves furthest."]}, "run_times": {"this_property": ["r²SCAN single point (6 atoms, 1,536 k-points): 16 s on 4 vCPUs (AMD EPYC).", "r²SCAN single point, 62 runs: from 22 s (6 atoms, 1,536 k-points) to 2.4 min (24 atoms, 384 k-points) on 16 vCPUs, summing to 82 min.", "phonopy, phonon spectrum and thermal properties from given force constants (6 atoms): 2 s on 4 vCPUs (Intel Xeon).", "phonopy, phonon density of states from given force constants (6 atoms): 2 s on 4 vCPUs (AMD EPYC).", "phonopy, phonon dispersion from given force constants (6 atoms): 1 s on 4 vCPUs (AMD EPYC).", "Together these used 22 vCPU-hours."]}}